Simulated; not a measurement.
{"property": "capture of carriers at a defect's level", "host": "α-quartz SiO₂", "formula": "SiO2", "space_group": "P3_221", "defect": "As on a site of Si next to F on a site of O", "symbol": "As_Si–F_O", "level": "(+2/+1)", "method": "Every value is calculated by DFT, and not measured, in our plane-wave PAW DFT code. Each is under its method's name: the screened hybrid HSE06; DD-r²SCAN, which is r²SCAN with a share of 1/ε∞ = 0.417 of unscreened exact exchange; the middle-range hybrid HISS; or plain r²SCAN, whose gap is too narrow. The cell has 144 sites, on r²SCAN's lattice, with one mean-value k-point and smooth cutoffs centred on 510 eV (HSE06 and HISS) and 570 eV (DD-r²SCAN and r²SCAN). Each charge's start came from a search of many sites, shapes and spins in r²SCAN and HSE06, on an earlier build. HSE06 relaxed those starts. To find two states that a downhill path joins, one charge's structure is then given the other charge and relaxed. Each method relaxed both states at those spins, and followed each along the line through the minima, with closed shells kept unpolarised. Lower electronic states were searched for at both minima's structures, and not at the other points. The points take a looser SCF tolerance than the default, which moved a test's energy by under 0.2 meV. Where the carrier leaves its orbital on the defect, the difference of the two curves is extended as a straight line. Levels have Kumagai and Oba's correction (Phys. Rev. B 89, 195205), and count from that method's own band edges. The ions beyond the cell are added, as a second vibration that a point charge displaces, to the relaxation energies, Huang–Rhys factors, light, barriers and cross-sections. Cross-sections follow Alkauskas, Yan and Van de Walle (Phys. Rev. B 90, 075202), on each method's anharmonic curves. All take HSE06's electron–phonon coupling with the bands within 26 meV of the edge, uncorrected for the cell's charge, and a point charge's Sommerfeld factor at HSE06's harmonic mean mass. That analysis is by our own code. There is no spin–orbit coupling, dispersion term, vibrational entropy or narrowing of the gap by vibrations.", "lab_check": {"result": "This kind missed most of the marks that were set before it was compared with measurements. Only its levels passed. The figures are HSE06's, mostly for Si, Ge and GaN, and no gate oxide or silicon nitride was checked.", "levels": "Passed in HSE06 and DD-r²SCAN, and missed in the other two. 55 of 57 were found, and missed by 0.13 eV on average (10% of the gap), and by up to 0.67. DD-r²SCAN's missed by 0.13, HISS's by 0.18 and r²SCAN's by 0.28. Differences within a host missed by 0.14 eV, which is 90% of their mean size, though those over 0.2 eV had the right sign in 93% of pairs. The only three in oxides (Ga₂O₃ and ZnO) were all about 0.4 eV too shallow (34 to 71% of their depth). HSE06's gaps of GaN and AlN are 8% too narrow, and the other hybrids' 5 to 16% too wide. Oxides' gaps may be further off.", "relaxation_energies": "Missed. 20 were too large by 0.17 eV on average (53% of the measured mean), as an offset and not a factor, and the other hybrids' were larger still. In GaN about 0.07 eV of that comes from how the measured ones are defined. Changes within a host were good to 28%, and those over 0.1 eV had the right sign in 96% of pairs. Ten phonon energies were 37% too low, largely as they leave out the ions beyond the cell.", "light": "Missed. All 16 energies were too low, by 0.45 eV on average (17%; DD-r²SCAN's missed by 12% and HISS's by 11%) and by up to 1.3 in ZnO, though changes over 0.2 eV within a host all had the right sign. Ten widths in GaN were within 11% on average, but their order was unreliable.", "cross_sections": "Missed badly. 30 of 44 got a value. The 16 that release under three times their relaxation energy were off by a median factor of 10, and by up to 10⁵. The other 14 were off by a median factor of about 6,000, and by up to 10¹⁰ or more, nearly all too low, as were all 7 at attractive centres.", "barriers": "Missed. The cross-sections' own had a value for only 11, which missed by 0.02 eV on average, or as much as their size. Of the 16 classical barriers on the curves, 8 were under 0.1 eV, and the rest were 0.12 to 2.3 eV. So a high barrier or a small cross-section here doesn't show that the real capture is slow."}, "known_error": "A random sample, of 69 levels of 25 defects, was repeated in HSE06 in a cell about twice as large, at one k-point. In gaps over 2 eV the levels moved by 0.3% of the gap on average, the relaxation energies by 1.5% of their mean and the barriers by 5% of theirs. In narrower gaps those were 1.3%, 7% and 27%, the last mostly in a few cases. Cross-sections typically moved under twofold, but at worst by over 10⁵ (in Ge). By the later, fuller set of those repeats, about one in nine distances between the minima, and one in seven Huang–Rhys factors, moved by 10% or more. Searching 26 crossings in all coordinates changed their barriers by about 20% of their mean, and lowered 5 by over 0.1 eV. In a small cell, VASP's HSE06 repeated 172 sums of the two relaxation energies to 0.3% of their mean in the wider gaps, and to 0.5% in the narrower. In one more it ended in another electronic state, and was 55% higher. A barrier that rests on an extended curve is rough. Searching 61 defects again, with three times the random moves, found a lower state at 7 of their 183 stable charges (4%).", "definitions": "Q is the mass-weighted distance along the straight line from the higher charge's minimum (x = 0) to the lower's (x = 1). A charge's relaxation energy is its energy at the other's structure above its own minimum. Its phonon energy is from the cell's curvature along Q about that minimum, and its Huang–Rhys factor counts the phonons in its relaxation. A barrier on the curves is the least classical energy at which the two states meet, with the carrier at its band's edge. Tunnelling or a crossing off the line can make a real activation energy far lower, and a repulsive centre's field adds to it. Marcus's is (released − λ)²/4λ, for the mean relaxation energy λ, where the two are within twofold. A capture is inverted if it releases more than the final charge's relaxation energy. Light's energies are vertical ones, between the level and that band's edge. They're given where they lie in the gap and both charges keep the carrier on the defect, and don't show that it glows. A width is at half height, for a Gaussian. It takes one vibration along the line for all those in the cell, and so is narrower than they would give wherever soft and stiff ones both take part. A cross-section is for direct capture by many phonons alone, into one final structure, and is the coefficient over √(3kT/m), with the density-of-states mass. It leaves out capture through excited or hydrogen-like states, other vibrations, Auger capture and light, so a real one can be far larger. The carrier is taken to be in its band, though many oxides trap holes by themselves. A host's atom between the sites, with an empty site beside it, has sometimes just swung aside by about 1 Å, with its bonds whole. A small v is a vacancy.", "notes_with_values_in_HSE06_unless_they_name_another_method": ["Some of these results are doubtful; see the notes after them."], "band_gap_eV": {"HSE06": 7.82, "DD-r²SCAN": 10.58, "HISS": 8.97, "r²SCAN": 6.61}, "level_above_valence_band_eV": {"HSE06": 3.35, "DD-r²SCAN": 5.14, "HISS": 4.17, "r²SCAN": 2.32}, "distance_between_the_minima_u½Å": {"HSE06": 5.51, "DD-r²SCAN": 5.8, "HISS": 5.64, "r²SCAN": 5.56}, "longest_move_of_an_atom_Å": {"HSE06": 0.96, "DD-r²SCAN": 1.04, "HISS": 0.99, "r²SCAN": 0.97}, "part_of_each_relaxation_energy_from_ions_beyond_the_cell_eV": 0.33, "states": [{"charge": 2, "net_spin_μB": 0, "structure_in_HSE06": "One Si lies between the sites, with 4 O at 1.58 to 1.81 Å. One F lies on a 2-fold site of O, with 1 As at 1.66 Å, 9 O at 2.62 to 3.36 Å and 1 Si at 3.09 Å. One As lies on a 4-fold site of Si, with 3 O at 1.65 Å and 1 F at 1.66 Å. A 4-fold site of Si is empty, 1.40 Å from the Si, 1.69 Å from the F and 3.20 Å from the As.", "relaxation_energy_eV": {"HSE06": 2.89, "DD-r²SCAN": 3.29, "HISS": 3.18, "r²SCAN": 2.66}, "phonon_energy_meV": {"HSE06": 30, "DD-r²SCAN": 32, "HISS": 31, "r²SCAN": 29}, "Huang_Rhys_factor": {"HSE06": 88.0, "DD-r²SCAN": 96.0, "HISS": 95.0, "r²SCAN": 83.0}}, {"charge": 1, "net_spin_μB": 1, "structure_in_HSE06": "One Si lies between the sites, with 4 O at 1.58 to 1.83 Å. One F lies 0.78 Å from a 2-fold site of O, with 1 As at 1.80 Å, 7 O at 2.58 to 3.13 Å and 1 Si at 2.97 Å. One As lies on a 4-fold site of Si, with 3 O at 1.72 to 1.83 Å and 1 F at 1.80 Å. A 4-fold site of Si is empty, 1.38 Å from the Si, 1.67 Å from the F and 2.88 Å from the As.", "relaxation_energy_eV": {"HSE06": 2.64, "DD-r²SCAN": 3.14, "HISS": 3.0, "r²SCAN": 2.55}, "phonon_energy_meV": {"HSE06": 36, "DD-r²SCAN": 38, "HISS": 38, "r²SCAN": 35}, "Huang_Rhys_factor": {"HSE06": 67.0, "DD-r²SCAN": 76.0, "HISS": 74.0, "r²SCAN": 66.0}}], "electron_capture": {"reaction": "As_Si–F_O(+2) + e⁻ → As_Si–F_O(+1)", "centre": "attractive", "energy_released_eV": {"HSE06": 4.48, "DD-r²SCAN": 5.44, "HISS": 4.81, "r²SCAN": 4.29}, "barrier_on_the_curves_eV": {"HSE06": "not found, as the level stops moving", "DD-r²SCAN": "not found, as the level stops moving", "HISS": "not found, as the level stops moving", "r²SCAN": "not found, as the level stops moving"}, "Marcus's_barrier_eV": {"HSE06": 0.26, "DD-r²SCAN": 0.39, "HISS": 0.24, "r²SCAN": 0.27}, "emitted_light_eV": {"HSE06": 1.84, "DD-r²SCAN": 2.31, "HISS": 1.8, "r²SCAN": 1.73}, "absorbed_light_that_frees_the_carrier_eV": {"HSE06": 7.37, "DD-r²SCAN": 8.74, "HISS": 7.99}, "no_cross_section": "The curves give none."}, "hole_capture": {"reaction": "As_Si–F_O(+1) + h⁺ → As_Si–F_O(+2)", "centre": "repulsive", "energy_released_eV": {"HSE06": 3.35, "DD-r²SCAN": 5.14, "HISS": 4.17, "r²SCAN": 2.32}, "barrier_on_the_curves_eV": {"HSE06": 0.03, "r²SCAN": 0.02}, "Marcus's_barrier_eV": {"HSE06": 0.03, "DD-r²SCAN": 0.29, "HISS": 0.09, "r²SCAN": 0.01}, "emitted_light_eV": {"HSE06": 0.45, "DD-r²SCAN": 1.85, "HISS": 0.98}, "its_width_at_0_K_eV": {"DD-r²SCAN": 0.76, "HISS": 0.75}, "absorbed_light_that_frees_the_carrier_eV": {"HSE06": 5.99, "DD-r²SCAN": 8.27, "HISS": 7.17, "r²SCAN": 4.87}, "doubts_on_the_cross_section": "A point charge overstates the repulsion of so heavy or weakly screened a carrier.", "direct_multiphonon_cross_section_at_300_K_cm²": {"HSE06": "under 1e-24", "DD-r²SCAN": "under 1e-24", "HISS": "under 1e-24", "r²SCAN": "under 1e-24"}, "in_HSE06": {"coupling_eV_per_u½Å": 0.0015, "coupling_taken_at": "As_Si–F_O(+2)", "Sommerfeld_factor_at_300_K": 4.2e-10}}, "agreement_between_methods": {"the_level_lies": {"in the gap's lower half": "HSE06, DD-r²SCAN, HISS and r²SCAN"}, "the_electron's_capture_is": {"inverted": "HSE06, DD-r²SCAN, HISS and r²SCAN"}, "the_hole's_capture_is": {"inverted": "HSE06, DD-r²SCAN and HISS", "not inverted": "r²SCAN"}, "range_of_λ_among_the_hybrids_as_percent_of_its_mean": 15}, "atoms_in_HSE06": {"orbital_that_takes_the_carrier": "By Löwdin's projections at x = 0.44 and one k-point, which can make like atoms differ, it has 48% on As1 (mostly s), 19% on O6 (mostly p) and 13% on F1 (mostly p), and 1% on the half of the atoms that is furthest from the defect.", "bonds_and_near_distances_that_change_most_Å_from_+2_to_+1": ["F1–O6 2.70 → 3.55", "O6–As1 1.654 → 1.833", "F1–As1 1.663 → 1.797", "O5–As1 1.654 → 1.722", "O4–As1 1.652 → 1.721", "Si2–O4 1.688 → 1.626", "Si3–O5 1.682 → 1.624"], "columns": "atom | place at x = 0, in Å from the defect's middle | move to x = 1, in Å | moments at x = 0 and 1, in μB | Bader charges likewise", "nearest_atoms": ["Si1 | 1.63 -0.42 1.50 | -0.03 0.03 0.00 | 0.00 0.00 | 3.33 3.33", "F1 | -0.37 0.31 -0.73 | -0.15 0.67 0.68 | 0.00 0.21 | -0.66 -0.68", "As1 | -1.91 0.14 -1.34 | 0.31 0.00 0.11 | 0.00 0.40 | 3.10 2.45", "O1 | 2.36 -0.35 0.10 | -0.04 0.05 0.00 | 0.00 0.00 | -1.67 -1.67", "O2 | 0.51 -1.54 1.55 | -0.02 0.01 -0.01 | 0.00 0.00 | -1.66 -1.66", "O3 | 1.03 0.98 1.99 | 0.01 0.00 0.10 | 0.00 0.00 | -1.66 -1.66", "O4 | -2.32 1.64 -1.88 | 0.02 -0.05 0.05 | 0.00 0.03 | -1.38 -1.46", "O5 | -2.81 -0.36 -0.04 | 0.02 -0.04 -0.07 | 0.00 0.03 | -1.38 -1.46", "O6 | -1.89 -1.00 -2.54 | -0.10 0.00 -0.07 | 0.00 0.25 | -1.38 -1.38", "O7 | 2.94 -0.76 2.71 | -0.01 0.00 -0.01 | 0.00 0.00 | -1.70 -1.70", "Si2 | -3.35 2.25 -3.08 | 0.08 -0.07 0.07 | 0.00 0.00 | 3.35 3.35", "Si3 | -4.33 -0.03 0.59 | 0.09 -0.02 -0.07 | 0.00 0.01 | 3.35 3.35"]}, "curves_in_HSE06": {"columns": "x | Q in u½Å | the cell's energy in eV above its own minimum, of As_Si–F_O(+2) | of As_Si–F_O(+1). Brackets mark a point that the curve leaves out, as one charge's electrons are changing their state there or before it, and a dash one that wasn't obtained.", "points": ["-0.79 | -4.36 | 2.587 | 4.338", "-0.59 | -3.26 | 1.406 | 3.449", "-0.40 | -2.22 | 0.623 | 2.882", "-0.22 | -1.20 | 0.169 | 2.550", "0.00 | 0.00 | 0.000 | 2.307", "0.11 | 0.61 | 0.038 | 2.153", "0.22 | 1.22 | 0.142 | 1.922", "0.33 | 1.84 | 0.306 | 1.606", "0.44 | 2.45 | 0.526 | 1.234", "0.56 | 3.06 | 0.802 | 0.851", "0.67 | 3.67 | 1.140 | 0.505", "0.78 | 4.28 | 1.544 | 0.233", "0.89 | 4.89 | 2.018 | 0.060", "1.00 | 5.51 | 2.560 | 0.000", "1.17 | 6.45 | 3.509 | 0.142", "1.35 | 7.45 | 4.599 | 0.586", "1.56 | 8.57 | (5.797) | 1.362", "1.80 | 9.90 | (7.156) | 2.500"]}, "host_crystal": {"primitive_cell_Å": ["4.9192 0.0000 0.0000", "-2.4596 4.2602 0.0000", "0.0000 0.0000 5.4160"], "supercell_matrix": [[-2, 1, 0], [-2, -3, 0], [2, 1, 2]], "nearest_image_Å": 13, "means_over_directions_in_r²SCAN": {"optical_permittivity": 2.4, "static_permittivity": 4.5, "mean_longitudinal_optical_phonon_meV": 124}, "masses_of_one_band_and_valley_in_HSE06": {"electron": {"density_of_states": 0.49, "harmonic_mean": 0.49}, "hole": {"density_of_states": 4.2, "harmonic_mean": 3.0}}}, "notes_on_the_results": {"notes_with_values_in_HSE06_unless_they_name_another_method": ["This As_Si–F_O(+1) lies 1.48 eV above the lowest that was found at that charge, and so is metastable. The level between the two charges' lowest states is at 1.87 eV from the valence band's edge.", "As_Si–F_O(+1) is never the lowest charge (a negative U), by at least 0.06 eV: +2 and 0 are equal at 1.80 eV from the valence band's edge.", "In the search for starts this pair at +2 lay above its separated parts at every Fermi level, so there it isn't bound, and would last only while they can't move.", "In HSE06, DD-r²SCAN, HISS and r²SCAN the level stops moving along the line before it reaches the conduction band. An excited state, which an extended curve may follow, or other motions could still take it there, so this doesn't show that electrons are captured slowly.", "In HSE06, DD-r²SCAN, HISS and r²SCAN an atom moves by over 0.6 Å, so one straight vibration describes the change only roughly.", "A level that involves a strongly relaxed state can depend on the cell. "]}, "run_times": ["HSE06 relaxation and search for lower electronic states in our DFT code, 4 runs (144 atoms): 18 to 30 s each on one H100.", "HSE06 in our DFT code: both charges' relaxations, the points of both curves, and the searches for lower electronic states (144 atoms): 153 s on one H100.", "HSE06 relaxation of the perfect supercell, and band edges in the primitive cell, in our DFT code (144 atoms): 15 s on one H200.", "HSE06 electron–phonon couplings with the band edges in our DFT code (144 atoms): 135 s on one H100.", "DD-r²SCAN in our DFT code: both charges' relaxations, the points of both curves, and the searches for lower electronic states (144 atoms): 249 s on one H100.", "DD-r²SCAN relaxation of the perfect supercell, and band edges in the primitive cell, in our DFT code (144 atoms): 16 s on one H200.", "HISS in our DFT code: both charges' relaxations, the points of both curves, and the searches for lower electronic states (144 atoms): 217 s on one H100.", "HISS relaxation of the perfect supercell, and band edges in the primitive cell, in our DFT code (144 atoms): 24 s on one H200.", "r²SCAN in our DFT code: both charges' relaxations, the points of both curves, and the searches for lower electronic states (144 atoms): 728 s on 32 vCPUs (Intel Xeon 6975P-C).", "r²SCAN relaxation of the perfect supercell, and band edges in the primitive cell, in our DFT code (144 atoms): 10 s on 32 vCPUs (AMD EPYC)."]}